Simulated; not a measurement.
{"formula": "Sc3Zn9Al2", "space_group": "Immm", "property": "optical response and colour of a metal", "method": {"name": "r²SCAN", "program": "dft", "known_error": "In our tests on 21 metals, its reflectance near 633 nm missed the measured one by 4 percentage points in the median, but by 19 to 28 in copper, TiN and AuAl₂, and in an earlier test by 38 in VN."}, "notes": ["The spectrum is that of independent particles, without local fields or spin–orbit coupling. The free electrons' damping isn't calculated, but taken as 0.1 eV. The transitions between bands are smeared by 0.1 eV, and their lifetimes, which would smooth peaks and dips, are left out.", "A reflectance is a flat surface's at normal incidence, and the colour is that of its mirror reflection in daylight. They and ε are means over polarisations. The film is free-standing and has that mean ε, and the sunlight is AM1.5G. The sphere is far smaller than the wavelength, and a value for a range is a mean over photon energy. The dip is the lowest clear local minimum from 390 to 750 nm, and its place is only rough.", "The lowest plasmon is taken as the first energy at which ε₁ rises through zero with an ε₂ under 2, or under 5 if that zero is sharp. The strongest peak of energy loss can lie far higher. Over 8 eV ε₁ often grazes zero, so the plasmon can be many eV wide, and another zero could have counted. Its energy hasn't been tested against measurement."], "values": {"unscreened_plasma_energy_of_free_electrons_eV": 4.25, "least_unscreened_plasma_energy_over_polarisations_eV": 3.81, "polarisation_of_plasmon_and_onset": "along a", "lowest_plasmon_eV": 13.74, "interband_onset_eV": null, "reflectance_percent": {"450 nm": 50, "550 nm": 54, "633 nm": 56, "650 nm": 57}, "permittivity_at_633_nm": {"ε1": -3.2, "ε2": 20}, "dip_in_reflectance": {"wavelength_nm": 420, "reflectance_percent": 49}, "interband_ε2": {"0.5 eV": 71, "0.75 eV": 61, "1 eV": 42, "1.25 eV": 30, "1.5 eV": 25, "2 eV": 19, "3 eV": 16, "5 eV": 9.1}, "plasmonic_quality_−ε1/ε2_at_633_nm": 0.16, "colour_CIELAB": {"L*": 79, "a*": 0, "b*": 4, "C*": 4}, "sunlight_absorbed_by_an_opaque_piece_percent": 39, "daylight_through_a_10_nm_film_percent": 24, "width_of_hyperbolic_range_eV": 0.0, "absorption_of_a_small_sphere_in_water_um2_per_um3": {"400 to 700 nm": 15, "700 to 1350 nm": 5.1}, "mean_interband_ε2_from_800_to_2500_nm": 44}, "structure": {"cell": {"a": 4.117, "b": 9.122, "c": 12.105}, "sites": [["Sc", "2a", 0, 0, 0], ["Sc", "4i", 0, 0, 0.2938], ["Zn", "2d", 0.5, 0, 0.5], ["Zn", "8l", 0, 0.2793, 0.1411], ["Zn", "8l", 0, 0.3676, 0.3413], ["Al", "4h", 0, 0.1875, 0.5]], "relaxed_in": "r²SCAN", "starting_structure": "a calculated one from the Alexandria database"}, "ground_state": {"method": "r²SCAN", "program": "dft", "energy_above_hull_meV_per_atom": 10, "magnetic_order": "none"}, "notes_on_the_results": {"notes": ["The free electrons' plasma energy is 4.25 eV (4.8 along a, 4.0 along b and 3.8 along c). The plasmon is given for light polarised along a, where the crystal conducts best. That polarisation's ε₁ first rises through zero at 1.98 eV, but with an ε₂ of 17 that is too damped to count as a plasmon. The lowest zero that is sharp, or has little loss, is the plasmon at 13.74 eV.", "For light polarised along a, the ε₂ of the transitions between bands is already over 1 at 0.3 eV, the lowest energy that is looked at, so no onset is given. A clear window, in which it stays under 1 just above the plasmon, is looked for only where the plasmon lies under 5 eV.", "At 633 nm, by axis, ε is −0.26 + 17i along a, −7.7 + 23i along b and −1.7 + 20i along c. Depending on the polarisation, it reflects 51% along a, 63% along b and 55% along c, a contrast of 12 points.", "The absorption of a small sphere of it in water has no strong, clear peak between 0.5 and 5 eV, but rises to 51 μm² per μm³ by 5 eV. The sphere's plasmon needs ε₁ near −3.5 and a small ε₂.", "From 1.98 eV to 3.63 eV, ε₁ is negative for one polarisation and positive for another. But to count as hyperbolic it has to be larger in size than ε₂ in both, and no such range is 0.05 eV wide. Within that stretch it comes nearest at 2.24 eV, where ε is 4.0 + 18i along a, −6.5 + 17i along b and −1.2 + 20i along c."]}, "run_times": {"this_property": ["r²SCAN single point with independent-particle optics (14 atoms, 288 k-points, 144-point k-mesh for the optics, 160 bands, k·p interpolation between the k-points): 1.9 min on 4 vCPUs (AMD EPYC)."]}}